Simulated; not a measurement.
{"formula": "NbAuZnGa", "space_group": "Pmmm", "property": "relaxed structure and formation energy", "method": {"name": "r²SCAN", "program": "our DFT code", "known_error": "On alloys and other crystals with few anions or none in our tests, it missed measured formation enthalpies by 0.05 eV per atom and volumes by 1.5% on average. Its competing phases and elements may have used any of our builds. Put on one zero, their energies agreed within 0.13 meV per atom in nine of ten, but about one magnetic run in fifty ended in another state."}, "notes": ["A learned potential took the relaxation's first steps, and DFT finished it. No distortion of lower symmetry was looked for, except any that an order of spins or orbitals brings, so the crystal may be unstable against one.", "The values with spin–orbit coupling rest on a further run, with no atom moved. All the others leave it out. In our tests on six compounds, our DFT code and VASP differed by 0.01 eV per atom on average in the coupling's effect on the formation energy.", "The hull is built from a list of measured and predicted phases of these elements, in the same method. Most of those were relaxed by a learned potential and then loosely by DFT, which in a few left the potential's cell as it was.", "In our tests the cohesive energies of 22 transition metals missed by 0.4 eV per atom on average, and a compound carries its elements' errors in proportion.", "The states at the Fermi level are averaged over about 0.1 eV.", "The formation energy is relative to bcc Nb, fcc Au, hcp Zn and α-Ga.", "Our list of phases has no other structure of this formula, so none was compared."], "structure": {"cell": {"a": 3.788, "b": 3.991, "c": 4.239}, "sites": [["Nb", "1a", 0, 0, 0], ["Au", "1g", 0, 0.5, 0.5], ["Zn", "1d", 0.5, 0, 0.5], ["Ga", "1f", 0.5, 0.5, 0]], "relaxed_in": "r²SCAN", "before_relaxation": {"source": "a calculated one from the Alexandria database", "space_group": "Pmmm", "cell": {"a": 3.812, "b": 4.027, "c": 4.299}, "sites": [["Nb", "1a", 0, 0, 0], ["Au", "1g", 0, 0.5, 0.5], ["Zn", "1d", 0.5, 0, 0.5], ["Ga", "1f", 0.5, 0.5, 0]]}}, "values": {"formation_energy_eV_per_atom": -0.268, "energy_above_hull_meV_per_atom": 59, "cohesive_energy_eV_per_atom": 3.81, "band_gap_eV": 0.0, "states_at_fermi_level_per_eV_per_atom": 0.36, "unenhanced_sommerfeld_coefficient_mJ_per_K2_per_mol_of_atoms": 0.84, "density_g_per_cm3": 11.01, "volume_Å3_per_atom": 16.02, "magnetic_order": "none", "formation_energy_with_spin_orbit_eV_per_atom": -0.281, "band_gap_with_spin_orbit_eV": 0.0, "states_at_fermi_level_with_spin_orbit_per_eV_per_atom": 0.36, "dimensions_of_bonding": 3, "is_polar": false, "nearest_neighbours_Å": {"Au–Zn": 2.75, "Nb–Ga": 2.75}, "neighbours": {"Nb": "4 Ga at 2.75 Å, 4 Zn at 2.84 Å and 4 Au at 2.91 Å [cuboctahedron]", "Au": "4 Zn at 2.75 Å, 4 Ga at 2.84 Å and 4 Nb at 2.91 Å [cuboctahedron]", "Zn": "4 Au at 2.75 Å, 4 Nb at 2.84 Å and 4 Ga at 2.91 Å [cuboctahedron]", "Ga": "4 Nb at 2.75 Å, 4 Au at 2.84 Å and 4 Zn at 2.91 Å [cuboctahedron]"}, "shortest_distances_of_other_pairs_Å": {"Nb–Nb": 3.79, "Au–Au": 3.79, "Zn–Zn": 3.79, "Ga–Ga": 3.79}, "lowest_mixture_of_other_formulas": [{"formula": "AuZn", "space_group": "P2_13", "share_of_atoms": 0.5, "formation_energy_eV_per_atom": -0.232, "structure_is_by_analogy": true}, {"formula": "Nb3Ga2", "space_group": "P4/mbm", "share_of_atoms": 0.312, "formation_energy_eV_per_atom": -0.449, "structure_is_from": "the Materials Project"}, {"formula": "NbGa2", "space_group": "Pnma", "share_of_atoms": 0.188, "formation_energy_eV_per_atom": -0.378, "structure_is_by_analogy": true}], "energy_above_that_mixture_meV_per_atom": 59}, "notes_on_the_results": {"notes": ["The AuZn in the mixture lies 10 meV per atom below a measured form, which is in space group Pm-3m (COD 1510322).", "No lower state came from starting with parallel or opposed spins."]}, "run_times": {"relaxation_and_ground_state": ["The learned potential PET-MAD, first guess at the structure, which DFT may not use (4 atoms): 12 s on 4 vCPUs (Intel Xeon).", "Our DFT code, r²SCAN single point, 12 runs: from 5 s (4 atoms, 500 k-points, light settings) to 15 s (8 atoms, 252 k-points, spin-polarised, light settings) on 4 vCPUs, summing to 1.8 min.", "Our DFT code, r²SCAN relaxation (4 atoms, 588 k-points, 5 steps): 10 s on 4 vCPUs (Intel Xeon).", "Our DFT code, r²SCAN relaxation (4 atoms, 3,168 k-points, 5 steps): 17 s on 16 vCPUs (AMD EPYC).", "Our DFT code, r²SCAN single point with band energies (4 atoms, 672 k-points, bands at 534 k-points): 14 s on 4 vCPUs (AMD EPYC).", "Our DFT code, r²SCAN single point with density of states (4 atoms, 2,304 k-points): 23 s on 4 vCPUs (AMD EPYC).", "Our DFT code, r²SCAN+SOC single point with density of states (4 atoms, 2,304 k-points): 20 s on 16 vCPUs (AMD EPYC).", "Together these used 21 vCPU-minutes."]}}